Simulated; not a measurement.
{"formula": "Mg2Au", "space_group": "P-62m", "property": "optical response and colour of a metal", "method": {"name": "r²SCAN", "program": "dft", "known_error": "In our tests on 21 metals, its reflectance near 633 nm missed the measured one by 4 percentage points in the median, but by 19 to 28 in copper, TiN and AuAl₂, and in an earlier test by 38 in VN."}, "notes": ["The spectrum is that of independent particles, without local fields or spin–orbit coupling. The free electrons' damping isn't calculated, but taken as 0.1 eV. The transitions between bands are smeared by 0.1 eV, and their lifetimes, which would smooth peaks and dips, are left out.", "A reflectance is a flat surface's at normal incidence, and the colour is that of its mirror reflection in daylight. They and ε are means over polarisations. The film is free-standing and has that mean ε, and the sunlight is AM1.5G. The sphere is far smaller than the wavelength, and a value for a range is a mean over photon energy.", "r²SCAN puts the filled d bands of Au too high, so any transitions from them begin too low, in a true metal by some tenths of an eV.", "The lowest plasmon is taken as the first energy at which ε₁ rises through zero with an ε₂ under 2, or under 5 if that zero is sharp. The strongest peak of energy loss can lie far higher. Over 8 eV ε₁ often grazes zero, so the plasmon can be many eV wide, and another zero could have counted. Its energy hasn't been tested against measurement."], "structure": {"cell": {"a": 7.178, "c": 3.949}, "sites": [["Mg", "3f", 0.4045, 0, 0], ["Mg", "3g", 0.7432, 0, 0.5], ["Au", "1a", 0, 0, 0], ["Au", "2d", "1/3", "2/3", 0.5]], "relaxed_in": "r²SCAN", "starting_structure": "a calculated one from the Alexandria database"}, "values": {"unscreened_plasma_energy_of_free_electrons_eV": 5.87, "least_unscreened_plasma_energy_over_polarisations_eV": 5.77, "polarisation_of_plasmon_and_onset": "none, as they are those of the mean ε", "lowest_plasmon_eV": 9.18, "interband_onset_eV": null, "reflectance_percent": {"450 nm": 76, "550 nm": 81, "633 nm": 79, "650 nm": 79}, "permittivity_at_633_nm": {"ε1": -22, "ε2": 17}, "interband_ε2": {"0.5 eV": 153, "0.75 eV": 76, "1 eV": 31, "1.25 eV": 23, "1.5 eV": 24, "2 eV": 16, "3 eV": 5.4, "5 eV": 2.0}, "plasmonic_quality_−ε1/ε2_at_633_nm": 1.3, "colour_CIELAB": {"L*": 92, "a*": -2, "b*": 2, "C*": 3}, "sunlight_absorbed_by_an_opaque_piece_percent": 19, "daylight_through_a_10_nm_film_percent": 23, "width_of_hyperbolic_range_eV": 0.0, "absorption_of_a_small_sphere_in_water_um2_per_um3": {"400 to 700 nm": 12, "700 to 1350 nm": 2.6}, "mean_interband_ε2_from_800_to_2500_nm": 51}, "ground_state": {"method": "r²SCAN", "program": "dft", "energy_above_hull_meV_per_atom": 14, "magnetic_order": "none"}, "notes_on_the_results": {"notes": ["The free electrons' plasma energy is 5.87 eV (5.8 across c and 6.0 along c). With the transitions between bands, the lowest plasmon lies at 9.18 eV, where the mean ε₁ rises through zero and ε₂, with the free electrons' part, is 1.1.", "Up to 8 eV, the mean ε₂ of the transitions between bands has a local peak of 2.4 at 5.6 eV. It is already over 1 at 0.3 eV, the lowest energy that is looked at, so no onset is given. A clear window, in which it stays under 1 just above the plasmon, is looked for only where the plasmon lies under 5 eV.", "Between 0.5 and 5 eV, a small sphere of it in water absorbs with its most prominent peak at 4.52 eV, where its cross-section for each volume is 263 μm² per μm³ and ε is −3.2 + 1.6i for the polarisation that absorbs most. The sphere's plasmon needs ε₁ near −3.5 and a small ε₂.", "The remaining notes are on the crystal's structure and ground state.", "The crystal lies 14 meV per atom above another structure of this formula, a measured one (COD 1510233) in space group Pnma."]}, "run_times": {"this_property": ["r²SCAN single point with independent-particle optics (9 atoms, 396 k-points, 52 empty bands): 16 min on 4 vCPUs (AMD EPYC)."]}}